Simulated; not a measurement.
{"formula": "Pd6SnSb2", "space_group": "P-62m", "property": "Mössbauer parameters", "of": {"nucleus": "119Sn"}, "method": {"name": "r²SCAN", "program": "dft", "known_error": "In our tests its isomer shifts missed 27 measured ones by 0.12 mm/s on average, and its splittings were typically a quarter off, and too large for tin(II)."}, "notes": ["The parameters are for atoms at rest. Velocities are for the γ ray of 23.87 keV. The splitting has the sign of eQVzz, for the excited level's tabulated quadrupole moment Q of −132 mb (Stone, IAEA, INDC(NDS)-0833, 2021).", "The isomer shift is against CaSnO₃ or SnO₂, from the density at the nucleus by a straight line that is fitted to the measured shifts of 27 sites. How well it ranks similar crystals hasn't been tested.", "Spin–orbit coupling is left out, which can move the gradients at and beside Sn and Sb. In our tests it moved some heavy elements' by next to nothing, and Bi's in Bi₂Se₃ by over half."], "values": {"sites": {"Sn": {"isomer_shift_mm_per_s": 1.61, "quadrupole_splitting_mm_per_s": -0.99, "Vzz_1e21_V_per_m2": 12.0, "asymmetry": 0, "Vzz_axis": "along c"}}}, "structure": {"cell": {"a": 7.457, "c": 3.213}, "sites": [["Pd", "3f", 0.3712, 0, 0], ["Pd", "3g", 0.7051, 0, 0.5], ["Sn", "1a", 0, 0, 0], ["Sb", "2d", "1/3", "2/3", 0.5]], "relaxed_in": "r²SCAN", "starting_structure": "a calculated one from the Alexandria database"}, "ground_state": {"method": "r²SCAN", "program": "dft", "energy_above_hull_meV_per_atom": 17, "magnetic_order": "none"}, "notes_on_the_results": {"notes": ["By Löwdin's projections, Sn's valence shell holds 1.37 s and 2.75 p electrons, of which the p orbital along the axis of Vzz holds 0.80 electrons, and the two across it 0.98 each on average. These counts move charge from anions to cations, so they compare only between sites with like neighbours, and to about 0.03 electron. In our tests an imbalance of under 0.2 electron followed the gradient poorly. In a few test crystals an s electron was worth about +3.6 mm/s of shift, and a p electron −0.4."]}, "run_times": {"this_property": ["r²SCAN single point with electric field gradients (9 atoms, 3,025 k-points): 25 s on 16 vCPUs (AMD EPYC).", "r²SCAN single point with electric field gradients (9 atoms, 1,620 k-points): 58 s on 4 vCPUs (AMD EPYC).", "r²SCAN single point (9 atoms, 735 k-points): 35 s on 4 vCPUs (AMD EPYC).", "Together these used 13 vCPU-minutes."]}}